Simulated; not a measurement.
{"formula": "RbAgTeCl6", "space_group": "P312", "property": "band gap", "method": {"name": "HSE06, without phonons or spin–orbit coupling, but for the values that name the coupling", "program": "dft", "known_error": "In our tests on 80 compounds of Cu or Ag, HSE06 missed the measured gap by 0.35 eV on average, and was usually too narrow."}, "notes": ["HSE06's band edges were sought on its k-mesh, at points where the ground state's bands lie at or near their edges, and where its own levels pointed to a narrower gap. So a place that symmetry doesn't fix is usually taken from those bands, and is only rough.", "The change that spin–orbit coupling makes to the gap is from HSE06 made self-consistent with it.", "Coordinates of k are in the reciprocal axes of the conventional cell."], "values": {"band_gap_eV": 3.72, "gap_type": "indirect, but nearly direct", "valence_top_at": "A", "conduction_bottom_at": "near k = (0.33, 0.33, 0.25)", "least_direct_gap_eV": 3.73, "least_direct_gap_at": "near k = (0.33, 0.33, 0.22)", "band_gap_with_spin_orbit_eV": 3.33, "least_direct_gap_with_spin_orbit_eV": 3.34}, "structure": {"cell": {"a": 6.955, "c": 6.806}, "sites": [["Rb", "1a", 0, 0, 0], ["Ag", "1d", "1/3", "2/3", 0.5], ["Te", "1f", "2/3", "1/3", 0.5], ["Cl", "6l", 0.3825, 0.0191, 0.7176]], "relaxed_in": "r²SCAN+rVV10", "starting_structure": "a calculated one from the Alexandria database"}, "ground_state": {"method": "r²SCAN+rVV10", "program": "dft", "energy_above_hull_meV_per_atom": 55, "band_gap_eV": 2.71, "band_gap_with_spin_orbit_eV": 2.34, "magnetic_order": "none"}, "run_times": {"this_property": ["HSE06 single point with band energies, 2 runs (9 atoms, bands at 4 k-points): 30 s (3×3×3 k-mesh) and 35 s (4×4×4 k-mesh) on 16 vCPUs (Intel Xeon).", "HSE06+SOC single point with band energies (9 atoms, 3×3×3 k-mesh, bands at 4 k-points): 2.6 min on 16 vCPUs (AMD EPYC).", "Together these used 59 vCPU-minutes."]}}